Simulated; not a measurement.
{"formula": "Sr2SbO2Se2", "space_group": "C2/m", "property": "relaxed structure and formation energy", "method": {"name": "r²SCAN", "program": "dft", "known_error": "On compounds other than oxides and halides in our tests, it missed measured formation enthalpies by 0.06 eV per atom and volumes by 1.6% on average. Its competing phases and elements may have used any of our builds. Put on one zero, their energies agreed within 0.13 meV per atom in nine of ten, but about one magnetic run in fifty ended in another state."}, "notes": ["A learned potential took the relaxation's first steps, and DFT finished it. No distortion of lower symmetry was looked for, except any that an order of spins or orbitals brings, so the crystal may be unstable against one.", "The values with spin–orbit coupling rest on a further run, with no atom moved. All the others leave it out.", "The hull is built from a list of measured and predicted phases of these elements, in the same method. Most of those were relaxed by a learned potential and then loosely by DFT, which in a few left the potential's cell as it was.", "The states at the Fermi level are averaged over about 0.1 eV.", "Our list of phases has no other structure of this formula, so none was compared."], "values": {"formation_energy_eV_per_atom": -1.924, "energy_above_hull_meV_per_atom": 138, "cohesive_energy_eV_per_atom": 4.33, "band_gap_eV": 0.0, "states_at_fermi_level_per_eV_per_atom": 0.28, "unenhanced_sommerfeld_coefficient_mJ_per_K2_per_mol_of_atoms": 0.67, "density_g_per_cm3": 5.22, "volume_Å3_per_atom": 22.12, "magnetic_order": "none", "formation_energy_with_spin_orbit_eV_per_atom": -1.918, "band_gap_with_spin_orbit_eV": 0.0, "states_at_fermi_level_with_spin_orbit_per_eV_per_atom": 0.28, "dimensions_of_bonding": 3, "is_polar": false, "nearest_neighbours_Å": {"Sb–O": 2.06, "Sr–O": 2.42, "Sb–Se": 2.82}, "neighbours": {"Sr": "3 O (2 at 2.42 and 1 at 2.48 Å) and 5 Se (1 at 3.39, 2 at 3.41 and 2 at 3.48 Å)", "Sb": "2 O at 2.06 Å (180° apart) and 4 Se at 2.82 Å [SbO₂Se₄ octahedron]", "O": "1 Sb at 2.06 Å and 3 Sr (2 at 2.42 and 1 at 2.48 Å)", "Se": "2 Sb at 2.82 Å (88° apart) and 5 Sr (1 at 3.39, 2 at 3.41 and 2 at 3.48 Å)"}, "shortest_distances_of_other_pairs_Å": {"Sr–Sb": 3.73, "Sr–Sr": 3.8, "Sb–Sb": 3.93}, "lowest_mixture_of_other_formulas": [{"formula": "Sr2Sb2O7", "space_group": "Imma", "share_of_atoms": 0.393, "formation_energy_eV_per_atom": -2.335, "structure_is_from": "the Materials Project"}, {"formula": "SrSe", "space_group": "Fm-3m", "share_of_atoms": 0.304, "formation_energy_eV_per_atom": -2.376, "structure_is_from": "the Materials Project"}, {"formula": "Sr2Sb2O2Se3", "space_group": "C2/m", "share_of_atoms": 0.161, "formation_energy_eV_per_atom": -1.677, "structure_is_from": "the Materials Project"}, {"formula": "Sr3Sb4Se9", "space_group": "Pna2_1", "share_of_atoms": 0.143, "formation_energy_eV_per_atom": -1.077, "structure_is_by_analogy": true}], "energy_above_that_mixture_meV_per_atom": 138}, "structure": {"cell": {"a": 12.439, "b": 3.927, "c": 7.376, "beta": 120.74}, "sites": [["Sr", "4i", 0.1944, 0, 0.7472], ["Sb", "2a", 0, 0, 0], ["O", "4i", 0.184, 0, 0.0743], ["Se", "4i", 0.4482, 0, 0.6917]], "relaxed_in": "r²SCAN", "before_relaxation": {"source": "a calculated one from the Alexandria database", "space_group": "C2/m", "cell": {"a": 12.588, "b": 3.959, "c": 7.407, "beta": 120.43}, "sites": [["Sr", "4i", 0.1956, 0, 0.7483], ["Sb", "2a", 0, 0, 0], ["O", "4i", 0.1843, 0, 0.0754], ["Se", "4i", 0.4499, 0, 0.6911]]}}, "notes_on_the_results": {"notes": ["Through its 3 O and 5 Se, Sr shares faces with 3 Sr and 1 Sb, edges with 6 Sr and 3 Sb, and corners with 4 Sr and 4 Sb. Through its 2 O and 4 Se, Sb shares faces with 2 Sr, edges with 6 Sr and 2 Sb, and corners with 8 Sr.", "The formation energy is relative to fcc Sr (ferromagnetic in r²SCAN, unlike the real metal; the moments lower that metal by about 8 meV per Sr atom), rhombohedral Sb, O₂ molecules and trigonal Se.", "No moments survive from a start with parallel spins."]}, "run_times": {"relaxation_and_ground_state": ["The learned potential PET-MAD, first guess at the structure, which DFT may not use (7 atoms): 15 s on 4 vCPUs (AMD EPYC).", "r²SCAN single point, 3 runs (7 atoms): from 8 s (225 k-points, light settings) to 12 s (225 k-points, spin-polarised, light settings) on 4 vCPUs (AMD EPYC), summing to 30 s.", "r²SCAN single point (7 atoms, 640 k-points): 10 s on 16 vCPUs (AMD EPYC).", "r²SCAN relaxation (7 atoms, 240 k-points, 6 steps): 9 s on 16 vCPUs (AMD EPYC).", "r²SCAN single point with band energies (7 atoms, 288 k-points, bands at 422 k-points): 11 s on 16 vCPUs (AMD EPYC).", "r²SCAN single point with density of states (7 atoms, 135 k-points, 1,080-point k-mesh for the density of states): 11 s on 16 vCPUs (AMD EPYC).", "r²SCAN+SOC single point with density of states (7 atoms, 135 k-points, 1,080-point k-mesh for the density of states): 29 s on 16 vCPUs (AMD EPYC).", "Together these used 22 vCPU-minutes."]}}